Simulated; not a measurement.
{"formula": "LiAg2AsSe4", "space_group": "I-4", "property": "band gap", "method": {"name": "HSE06, without phonons or spin–orbit coupling, but for the values that name the coupling", "program": "dft", "known_error": "In our tests on 80 compounds of Cu or Ag, HSE06 missed the measured gap by 0.35 eV on average, and was usually too narrow."}, "values": {"band_gap_eV": 1.33, "gap_type": "direct", "valence_top_at": "Γ", "conduction_bottom_at": "Γ", "least_direct_gap_eV": 1.33, "band_gap_with_spin_orbit_eV": 1.29}, "structure": {"cell": {"a": 5.928, "c": 11.226}, "sites": [["Li", "2a", 0, 0, 0], ["Ag", "2b", 0, 0, 0.5], ["Ag", "2c", 0, 0.5, 0.25], ["As", "2d", 0, 0.5, 0.75], ["Se", "8g", 0.2193, 0.2647, 0.8725]], "relaxed_in": "r²SCAN+rVV10", "starting_structure": "a calculated one from the Alexandria database"}, "ground_state": {"method": "r²SCAN+rVV10", "program": "dft", "energy_above_hull_meV_per_atom": 53, "band_gap_eV": 0.71, "magnetic_order": "none"}, "notes_on_the_results": {"notes": ["The gap with spin–orbit coupling is HSE06's, less the 0.04 eV that the coupling takes from the gap in r²SCAN on this structure."]}, "run_times": {"this_property": ["HSE06 single point with band energies (8 atoms, 75 k-points, bands at 4 k-points): 13 s on 16 vCPUs (AMD EPYC).", "r²SCAN single point, 2 runs (8 atoms): 5 s (4×4×4 k-mesh) and 19 s (200 k-points) on 4 vCPUs.", "r²SCAN single point with band energies, 2 runs (8 atoms, 128 k-points): 12 s (bands at 3 k-points) and 34 s (bands at 97 k-points) on 4 vCPUs (Intel Xeon).", "r²SCAN+SOC single point with band energies (8 atoms, 75 k-points, with a search for the band edges over many further k-points): 13 s on 16 vCPUs (AMD EPYC).", "Together these used 12 vCPU-minutes.", "Of these, the runs added for a study of the band edges with spin–orbit coupling (methods run: r²SCAN, r²SCAN+SOC) used 8.1 vCPU-minutes.", "A calculation may also rest on runs that weren't added for it."]}}